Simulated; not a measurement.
{"material": "Au(111) on OsO₂(110) (rutile structure)", "family": "metal films on metallic oxides", "design": {"metal": "Au(111)", "substrate": "OsO2(110)"}, "interface": "Au(111) on OsO₂(110) (rutile structure)", "metal_structure": "fcc", "model": "A clean film on a clean face, at 0 K. It is strained to a common cell with at least six of its atoms to a layer, and never to a smaller one or a multiple of that, even where the two lattices match, so it usually meets the face at many different sites. The work of adhesion is the work to part them, or twice the metal's surface energy if that is less. The contact angle follows from it by the Young–Dupré equation.", "method": "r²SCAN+rVV10 with PAW at 450 eV, in the DFT code. The learned potential PET-MAD searched for the face's reconstruction and the film's placing, and DFT relaxed the lowest that it found, with the ceramic's lower half held and the film's outer layers rigid. There is no dipole correction. Each material's crystal and surface energy, and an insulator's band edges, were calculated once beforehand, and aren't among this design's timed runs.", "check_against_measurements": {"summary": "No measurement of wetting was found for these crystals, so the values are unchecked. On insulating oxides and halides, the same method's changes were 0.73 J/m² off, against 0.84 for predicting none.", "properties": {}}, "caution": "Some of these results are doubtful; see the notes after them.", "work_of_adhesion_J_per_m2": 1.33, "work_to_part_J_per_m2": 1.33, "work_to_part_before_sides_relax_J_per_m2": 1.73, "work_to_part_by_PET_MAD_J_per_m2": 0.73, "given_back_as_sides_relax_J_per_m2": {"film": 0.21, "ceramic": 0.18}, "contact_angle_degrees": 85, "metal_surface_energy_J_per_m2": 1.22, "ceramic_surface_energy_mean_of_both_faces_J_per_m2": 2.04, "first_layer_above_highest_ceramic_atom_angstrom": 1.84, "first_layer_to_nearest_ceramic_atom": {"Au–O": {"least_angstrom": 2.1, "mean_angstrom": 2.69, "film_atoms": 18, "film_atoms_near_the_least": 7, "near_means_within_angstrom": 0.35}, "Au–Os": {"least_angstrom": 2.7, "mean_angstrom": 3.22, "film_atoms": 18, "film_atoms_near_the_least": 7, "near_means_within_angstrom": 0.35}}, "in_the_top_angstrom_of_a_cell_of_the_bare_face": "1 O", "area_angstrom2": 140.6, "film_principal_strains": [0.0685, 0.0045], "angle_as_laid_between_film_shortest_in_plane_bond_and_face_shortest_repeat_degrees": 13.1, "k_mesh": [3, 2, 1], "crystals": ["OsO₂ is indexed in P42/mnm, with a = 4.453 Å, c = 3.190 Å, as DFT relaxed it. It started from the Crystallography Open Database's entry 9007542, which PET-MAD relaxed first."], "structure_relaxed_by_PET_MAD": {"cell_angstrom": [[-6.298, -6.381, 0.0], [12.595, -9.571, 0.0], [0.0, 0.0, 28.628]], "elements": ["O", "O", "O", "O", "O", "O", "O", "Os", "Os", "Os", "Os", "Os", "Os", "Os", "Os", "Os", "Os", "Os", "Os", "Os", "Os", "O", "O", "O", "O", "O", "O", "O", "O", "O", "O", "O", "O", "O", "O", "O", "O", "O", "O", "O", "O", "O", "O", "O", "O", "O", "O", "O", "O", "Os", "Os", "Os", "Os", "Os", "Os", "Os", "Os", "Os", "Os", "Os", "Os", "Os", "Os", "O", "O", "O", "O", "O", "O", "O", "O", "O", "O", "O", "O", "O", "O", "O", "O", "O", "O", "O", "O", "O", "O", "O", "O", "O", "O", "O", "O", "Os", "Os", "Os", "Os", "Os", "Os", "Os", "Os", "Os", "Os", "Os", "Os", "Os", "Os", "O", "O", "O", "O", "O", "O", "O", "O", "O", "O", "O", "O", "O", "O", "O", "O", "O", "O", "O", "O", "O", "Au", "Au", "Au", "Au", "Au", "Au", "Au", "Au", "Au", "Au", "Au", "Au", "Au", "Au", "Au", "Au", "Au", "Au", "Au", "Au", "Au", "Au", "Au", "Au", "Au", "Au", "Au", "Au", "Au", "Au", "Au", "Au", "Au", "Au", "Au", "Au", "Au", "Au", "Au", "Au", "Au", "Au", "Au", "Au", "Au", "Au", "Au", "Au", "Au", "Au", "Au", "Au", "Au", "Au", "Au", "Au", "Au", "Au", "Au", "Au", "Au", "Au", "Au", "Au", "Au", "Au", "Au", "Au", "Au", "Au", "Au", "Au"], "positions_angstrom": [[3.146, -12.76, 5.5], [3.146, -9.57, 5.5], [3.146, -3.189, 5.5], [3.146, -6.38, 5.5], [-3.152, -6.38, 5.5], [9.443, -12.76, 5.5], [9.443, -9.57, 5.5], [6.294, -12.76, 6.724], [6.294, -9.57, 6.724], [-0.003, -9.57, 6.724], [6.294, -6.379, 6.724], [-0.003, -6.379, 6.724], [-0.003, -3.189, 6.724], [12.592, -9.57, 6.724], [3.145, -11.165, 6.574], [3.145, -7.974, 6.574], [-3.152, -7.974, 6.574], [3.145, -4.784, 6.574], [-3.152, -4.784, 6.574], [9.443, -11.165, 6.574], [9.443, -7.974, 6.574], [1.191, -11.165, 6.613], [1.191, -7.975, 6.613], [1.191, -1.594, 6.613], [1.191, -4.784, 6.613], [7.489, -14.355, 6.613], [7.489, -11.165, 6.613], [7.489, -7.975, 6.613], [5.1, -11.165, 6.614], [5.1, -7.975, 6.614], [-1.198, -7.975, 6.614], [5.1, -4.784, 6.614], [-1.198, -4.784, 6.614], [-1.198, -1.594, 6.614], [5.1, -14.355, 6.614], [3.147, -12.76, 7.866], [3.147, -9.57, 7.866], [3.147, -3.189, 7.866], [3.147, -6.38, 7.866], [-3.151, -6.38, 7.866], [9.444, -12.76, 7.866], [9.444, -9.57, 7.866], [6.297, -12.761, 8.607], [6.297, -9.571, 8.607], [-0.0, -9.571, 8.607], [6.297, -6.38, 8.607], [-0.0, -6.38, 8.607], [-0.0, -3.19, 8.607], [12.595, -9.571, 8.607], [3.149, -12.761, 9.802], [3.149, -9.571, 9.802], [3.149, -3.19, 9.802], [3.149, -6.381, 9.802], [-3.149, -6.381, 9.802], [-3.149, -3.19, 9.802], [9.447, -9.571, 9.802], [6.298, -11.166, 9.802], [6.298, -7.976, 9.802], [0.0, -7.976, 9.802], [6.298, -4.786, 9.802], [0.0, -4.786, 9.802], [0.0, -1.595, 9.802], [6.298, -14.357, 9.802], [4.356, -11.166, 9.802], [4.356, -7.976, 9.802], [-1.941, -7.976, 9.802], [4.356, -4.786, 9.802], [-1.941, -4.786, 9.802], [10.654, -11.166, 9.802], [4.356, -14.357, 9.802], [1.941, -11.166, 9.802], [1.941, -7.976, 9.802], [1.941, -1.595, 9.802], [1.941, -4.786, 9.802], [-4.356, -4.786, 9.802], [8.239, -11.166, 9.802], [8.239, -7.976, 9.802], [6.301, -12.761, 11.052], [6.296, -9.568, 11.022], [0.003, -9.57, 11.058], [6.299, -6.384, 11.03], [-0.004, -6.384, 11.053], [-0.003, -3.189, 11.03], [12.603, -9.566, 11.049], [3.162, -12.751, 11.724], [3.145, -9.566, 11.736], [3.167, -3.187, 11.726], [3.15, -6.4, 11.729], [-3.142, -6.373, 11.749], [9.448, -12.773, 11.744], [9.462, -9.566, 11.723], [6.293, -12.748, 13.024], [6.307, -9.566, 12.978], [-0.002, -9.59, 13.019], [6.307, -6.392, 12.994], [0.018, -6.378, 13.016], [0.007, -3.19, 12.992], [12.589, -9.573, 13.025], [3.143, -11.157, 12.955], [3.158, -7.987, 12.974], [-3.14, -7.978, 12.972], [3.158, -4.796, 12.934], [-3.15, -4.784, 13.009], [9.441, -11.165, 12.948], [9.458, -7.965, 12.936], [1.199, -11.176, 12.987], [1.201, -7.993, 13.035], [1.201, -1.59, 12.983], [1.215, -4.773, 12.943], [7.481, -14.348, 13.066], [7.496, -11.162, 12.97], [7.514, -7.973, 12.931], [5.093, -11.137, 12.96], [5.109, -7.984, 12.984], [-1.181, -7.973, 13.053], [5.1, -4.815, 12.967], [-1.188, -4.786, 13.015], [-1.202, -1.607, 12.975], [5.108, -14.349, 13.029], [3.15, -12.753, 14.084], [3.176, -9.589, 14.127], [3.159, -3.228, 14.082], [3.165, -6.39, 14.094], [-3.17, -6.404, 14.112], [9.426, -12.714, 14.124], [9.433, -9.547, 14.071], [10.615, -14.705, 16.336], [8.527, -16.753, 16.266], [11.303, -17.499, 16.251], [14.106, -18.14, 16.236], [16.613, -19.457, 16.246], [6.442, -19.098, 15.661], [9.196, -19.589, 16.257], [12.198, -20.018, 15.721], [15.591, -22.291, 16.228], [18.446, -21.715, 15.646], [7.687, -13.997, 16.243], [6.879, -21.897, 15.672], [9.948, -22.48, 16.231], [12.745, -22.66, 15.659], [15.784, -25.152, 16.227], [5.934, -16.201, 15.679], [12.95, -25.41, 15.611], [3.78, -18.346, 16.213], [9.34, -13.339, 18.515], [7.179, -15.489, 18.501], [10.093, -16.344, 18.567], [12.951, -17.09, 18.532], [15.781, -17.948, 18.473], [5.16, -17.529, 18.416], [7.936, -18.42, 18.456], [10.93, -19.365, 18.459], [13.713, -20.242, 18.301], [16.431, -21.117, 18.504], [19.148, -21.998, 18.4], [5.968, -20.5, 18.464], [8.7, -21.339, 18.42], [11.608, -22.269, 18.406], [14.272, -23.324, 18.388], [17.068, -24.104, 18.404], [12.199, -25.355, 18.395], [14.911, -26.349, 18.472], [8.269, -11.971, 20.761], [6.17, -14.098, 20.761], [8.969, -14.984, 20.761], [11.768, -15.87, 20.761], [14.567, -16.757, 20.761], [4.071, -16.225, 20.761], [6.87, -17.111, 20.761], [9.669, -17.997, 20.761], [12.468, -18.884, 20.761], [15.267, -19.77, 20.761], [18.066, -20.656, 20.761], [4.771, -19.238, 20.761], [7.57, -20.124, 20.761], [10.369, -21.01, 20.761], [13.168, -21.896, 20.761], [15.966, -22.783, 20.761], [11.068, -24.023, 20.761], [13.867, -24.91, 20.761], [10.602, -14.571, 23.128], [8.502, -16.698, 23.128], [11.302, -17.584, 23.128], [14.1, -18.47, 23.128], [16.9, -19.356, 23.128], [6.403, -18.824, 23.128], [9.202, -19.711, 23.128], [12.001, -20.597, 23.128], [14.8, -21.483, 23.128], [17.599, -22.369, 23.128], [7.803, -13.684, 23.128], [7.103, -21.837, 23.128], [9.902, -22.724, 23.128], [12.701, -23.61, 23.128], [15.5, -24.496, 23.128], [5.704, -15.811, 23.128], [13.401, -26.623, 23.128], [3.604, -17.938, 23.128]]}, "structure_relaxed_by_DFT": {"cell_angstrom": [[-6.298, -6.381, 0.0], [12.595, -9.571, 0.0], [0.0, 0.0, 28.628]], "elements": ["O", "O", "O", "O", "O", "O", "O", "Os", "Os", "Os", "Os", "Os", "Os", "Os", "Os", "Os", "Os", "Os", "Os", "Os", "Os", "O", "O", "O", "O", "O", "O", "O", "O", "O", "O", "O", "O", "O", "O", "O", "O", "O", "O", "O", "O", "O", "O", "O", "O", "O", "O", "O", "O", "Os", "Os", "Os", "Os", "Os", "Os", "Os", "Os", "Os", "Os", "Os", "Os", "Os", "Os", "O", "O", "O", "O", "O", "O", "O", "O", "O", "O", "O", "O", "O", "O", "O", "O", "O", "O", "O", "O", "O", "O", "O", "O", "O", "O", "O", "O", "Os", "Os", "Os", "Os", "Os", "Os", "Os", "Os", "Os", "Os", "Os", "Os", "Os", "Os", "O", "O", "O", "O", "O", "O", "O", "O", "O", "O", "O", "O", "O", "O", "O", "O", "O", "O", "O", "O", "O", "Au", "Au", "Au", "Au", "Au", "Au", "Au", "Au", "Au", "Au", "Au", "Au", "Au", "Au", "Au", "Au", "Au", "Au", "Au", "Au", "Au", "Au", "Au", "Au", "Au", "Au", "Au", "Au", "Au", "Au", "Au", "Au", "Au", "Au", "Au", "Au", "Au", "Au", "Au", "Au", "Au", "Au", "Au", "Au", "Au", "Au", "Au", "Au", "Au", "Au", "Au", "Au", "Au", "Au", "Au", "Au", "Au", "Au", "Au", "Au", "Au", "Au", "Au", "Au", "Au", "Au", "Au", "Au", "Au", "Au", "Au", "Au"], "positions_angstrom": [[3.146, -12.76, 5.5], [3.146, -9.57, 5.5], [3.146, -3.189, 5.5], [3.146, -6.38, 5.5], [-3.152, -6.38, 5.5], [9.443, -12.76, 5.5], [9.443, -9.57, 5.5], [6.294, -12.76, 6.724], [6.294, -9.57, 6.724], [-0.003, -9.57, 6.724], [6.294, -6.379, 6.724], [-0.003, -6.379, 6.724], [-0.003, -3.189, 6.724], [12.592, -9.57, 6.724], [3.145, -11.165, 6.574], [3.145, -7.974, 6.574], [-3.152, -7.974, 6.574], [3.145, -4.784, 6.574], [-3.152, -4.784, 6.574], [9.443, -11.165, 6.574], [9.443, -7.974, 6.574], [1.191, -11.165, 6.613], [1.191, -7.975, 6.613], [1.191, -1.594, 6.613], [1.191, -4.784, 6.613], [7.489, -14.355, 6.613], [7.489, -11.165, 6.613], [7.489, -7.975, 6.613], [5.1, -11.165, 6.614], [5.1, -7.975, 6.614], [-1.198, -7.975, 6.614], [5.1, -4.784, 6.614], [-1.198, -4.784, 6.614], [-1.198, -1.594, 6.614], [5.1, -14.355, 6.614], [3.147, -12.76, 7.866], [3.147, -9.57, 7.866], [3.147, -3.189, 7.866], [3.147, -6.38, 7.866], [-3.151, -6.38, 7.866], [9.444, -12.76, 7.866], [9.444, -9.57, 7.866], [6.297, -12.761, 8.607], [6.297, -9.571, 8.607], [-0.0, -9.571, 8.607], [6.297, -6.38, 8.607], [-0.0, -6.38, 8.607], [-0.0, -3.19, 8.607], [12.595, -9.571, 8.607], [3.149, -12.761, 9.802], [3.149, -9.571, 9.802], [3.149, -3.19, 9.802], [3.149, -6.381, 9.802], [-3.149, -6.381, 9.802], [-3.149, -3.19, 9.802], [9.447, -9.571, 9.802], [6.298, -11.166, 9.802], [6.298, -7.976, 9.802], [0.0, -7.976, 9.802], [6.298, -4.786, 9.802], [0.0, -4.786, 9.802], [0.0, -1.595, 9.802], [6.298, -14.357, 9.802], [4.356, -11.166, 9.802], [4.356, -7.976, 9.802], [-1.941, -7.976, 9.802], [4.356, -4.786, 9.802], [-1.941, -4.786, 9.802], [10.654, -11.166, 9.802], [4.356, -14.357, 9.802], [1.941, -11.166, 9.802], [1.941, -7.976, 9.802], [1.941, -1.595, 9.802], [1.941, -4.786, 9.802], [-4.356, -4.786, 9.802], [8.239, -11.166, 9.802], [8.239, -7.976, 9.802], [6.291, -12.761, 11.025], [6.296, -9.57, 11.005], [-0.001, -9.575, 11.034], [6.296, -6.386, 11.01], [-0.005, -6.382, 11.031], [-0.006, -3.188, 11.009], [12.589, -9.57, 11.024], [3.152, -12.749, 11.706], [3.136, -9.565, 11.717], [3.15, -3.19, 11.707], [3.135, -6.405, 11.712], [-3.152, -6.374, 11.731], [9.44, -12.773, 11.725], [9.452, -9.567, 11.706], [6.288, -12.75, 13.0], [6.289, -9.567, 12.965], [-0.014, -9.59, 13.004], [6.288, -6.39, 12.979], [-0.006, -6.38, 13.001], [-0.009, -3.193, 12.974], [12.587, -9.577, 13.002], [3.128, -11.155, 12.923], [3.134, -7.985, 12.945], [-3.152, -7.981, 12.938], [3.137, -4.795, 12.904], [-3.164, -4.782, 12.974], [9.431, -11.169, 12.923], [9.446, -7.969, 12.903], [1.195, -11.18, 12.973], [1.187, -7.99, 13.016], [1.198, -1.598, 12.964], [1.202, -4.776, 12.937], [7.481, -14.356, 13.034], [7.496, -11.164, 12.95], [7.505, -7.975, 12.92], [5.069, -11.14, 12.946], [5.082, -7.982, 12.982], [-1.206, -7.979, 13.031], [5.07, -4.815, 12.951], [-1.213, -4.783, 13.002], [-1.223, -1.605, 12.966], [5.094, -14.352, 13.018], [3.13, -12.75, 14.038], [3.135, -9.58, 14.109], [3.141, -3.222, 14.05], [3.127, -6.387, 14.064], [-3.177, -6.406, 14.088], [9.389, -12.718, 14.11], [9.403, -9.553, 14.037], [10.627, -14.712, 16.168], [8.541, -16.749, 16.13], [11.33, -17.507, 16.094], [14.094, -18.2, 16.096], [16.695, -19.368, 16.124], [6.464, -19.092, 15.696], [9.226, -19.606, 16.176], [12.162, -20.08, 15.682], [15.551, -22.235, 16.132], [18.38, -21.692, 15.62], [7.65, -13.992, 16.07], [6.962, -21.887, 15.699], [10.019, -22.505, 16.136], [12.789, -22.7, 15.665], [15.852, -25.087, 16.136], [5.903, -16.214, 15.7], [13.086, -25.45, 15.614], [3.791, -18.325, 16.106], [9.324, -13.362, 18.33], [7.2, -15.485, 18.328], [10.107, -16.345, 18.382], [12.946, -17.076, 18.354], [15.744, -17.962, 18.322], [5.157, -17.511, 18.281], [7.933, -18.412, 18.305], [10.941, -19.359, 18.317], [13.722, -20.277, 18.168], [16.448, -21.1, 18.356], [19.164, -21.996, 18.269], [5.951, -20.472, 18.295], [8.673, -21.366, 18.269], [11.605, -22.274, 18.303], [14.262, -23.366, 18.231], [17.102, -24.065, 18.28], [12.188, -25.352, 18.27], [14.894, -26.364, 18.293], [8.266, -11.958, 20.554], [6.167, -14.085, 20.554], [8.966, -14.972, 20.554], [11.765, -15.858, 20.554], [14.564, -16.744, 20.554], [4.068, -16.212, 20.554], [6.867, -17.098, 20.554], [9.666, -17.984, 20.554], [12.465, -18.871, 20.554], [15.264, -19.757, 20.554], [18.063, -20.643, 20.554], [4.768, -19.225, 20.554], [7.566, -20.111, 20.554], [10.366, -20.998, 20.554], [13.164, -21.884, 20.554], [15.963, -22.77, 20.554], [11.065, -24.011, 20.554], [13.864, -24.897, 20.554], [10.599, -14.558, 22.921], [8.499, -16.685, 22.921], [11.298, -17.571, 22.921], [14.097, -18.457, 22.921], [16.896, -19.343, 22.921], [6.4, -18.812, 22.921], [9.199, -19.698, 22.921], [11.998, -20.584, 22.921], [14.797, -21.47, 22.921], [17.596, -22.356, 22.921], [7.8, -13.672, 22.921], [7.1, -21.825, 22.921], [9.899, -22.711, 22.921], [12.698, -23.597, 22.921], [15.497, -24.483, 22.921], [5.7, -15.799, 22.921], [13.398, -26.61, 22.921], [3.601, -17.926, 22.921]]}, "notes_on_the_results": {"known_limit": "The work to part is the strained film's, while the metal's surface energy is the unstrained one. The contact angle, the cap on the work of adhesion and any interface energy therefore mix the two, and may be biased where the strain changes the film's area by over 5%, as it does in this cell. The size of that bias wasn't calculated. There is no Hubbard U, and no spin unless the metal is a magnet, so the oxide's metal ions at the cut face may be poorly described. ", "warnings": ["The first layer's atoms have moved sideways against one another by 0.6 Å in rms, so that layer has turned or rearranged under the rest of the film, and the results are for that structure. In PET-MAD this placing takes 0.73 J/m² to part, against a median of 0.73 for all 16."]}, "run_times": ["search of a film's placings with PET-MAD (198 atoms): 244 s on 16 vCPUs (AMD EPYC).", "r²SCAN+rVV10 relaxation of a slab, 5 runs (72 to 198 atoms): 76 to 980 s each on 16 vCPUs (AMD EPYC)."]}